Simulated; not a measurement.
{"formula": "Rh4Pt", "space_group": "Immm", "property": "orbital make-up of the electronic states", "method": {"name": "r²SCAN, with Löwdin's projections of the states", "program": "our DFT code", "known_error": "In our tests on 61 crystals, our DFT code and VASP agreed within 0.05 eV on a centre and 1 point on a share nine times in ten, but another choice of orbitals often changes a share by 10 to 60% of itself, and typically moves a centre by 0.1 eV, or by 0.3 for an early metal's d and 0.7 for a metal's p."}, "notes": ["Our DFT code projects the states on free atoms' orbitals, made orthogonal by Löwdin's method, and our own script averages over energy, so counts and shares are approximate.", "A shell's centre is the mean energy of the middle 80% of its filled states, over all its element's atoms, and its marks are the means around their 10% and 90% points. Its count includes its share of the bonds, so a formally empty shell has one too.", "Energies are from the Fermi level, and states are counted down to −12 eV. A shell may have gaps between its marks, so its centre is a mean and needn't be a level. Weight in a distant band can pull a mark far out, and the centre too.", "Densities of states are of both spins, and are converged to about 5%, except beside narrow peaks and in dips. Those at the Fermi level are averaged over about 0.1 eV, so beside a steep edge they take in its tail.", "The rest of the states lies in shells that aren't named, such as most elements' outer s, or in no orbital, as between the atoms. Most metals' empty p shells aren't projected on, so their neighbours' counts and shares take in part of that weight.", "These states are calculated without spin–orbit coupling, which would split Pt 5d.", "The remaining notes are on the crystal's structure and ground state.", "Another structure of this formula, one from Alexandria in space group I4/m, lies 6 meV per atom below the crystal."], "values": {"filled_shells": {"Rh 4d": {"electrons_per_atom": 8.1, "centre_eV": -3.06, "lower_mark_eV": -5.6, "upper_mark_eV": -0.7}, "Pt 5d": {"electrons_per_atom": 8.8, "centre_eV": -3.98, "lower_mark_eV": -6.1, "upper_mark_eV": -1.1}}, "states_at_the_fermi_level_per_eV_per_atom": 1.36, "mean_states_per_eV_per_atom_in_ranges_from_the_fermi_level": {"−1.5 to 0 eV": 1.24, "−0.3 to 0 eV": 1.25, "0 to 0.3 eV": 1.6, "0 to 1.5 eV": 0.97}, "shares_at_the_fermi_level_percent": {"Rh 4d": 81, "Pt 5d": 15, "the rest": 4}, "states_at_the_fermi_level_per_eV_per_atom_of_its_element": {"Rh 4d": 1.37, "Pt 5d": 1.02}}, "structure": {"cell": {"a": 2.706, "b": 3.825, "c": 13.557}, "sites": [["Rh", "4i", 0, 0, 0.2011], ["Rh", "4i", 0, 0, 0.3974], ["Pt", "2a", 0, 0, 0]], "relaxed_in": "r²SCAN", "starting_structure": "a calculated one from the Alexandria database"}, "ground_state": {"method": "r²SCAN", "program": "our DFT code", "energy_above_hull_meV_per_atom": 7, "magnetic_order": "none"}, "notes_on_the_results": {"notes": ["Within 1.5 eV of the Fermi level the density of states, per eV and atom and averaged over about 0.1 eV, is highest (1.95) at +0.40 eV. Within 1.5 eV of the Fermi level it is lowest (0.23) at the upper end of that range."]}, "run_times": {"this_property": ["Our DFT code, r²SCAN single point with density of states (5 atoms, 13×13×13 k-mesh, 25×25×25 k-mesh for the density of states): 39 s on 16 vCPUs (AMD EPYC)."]}}